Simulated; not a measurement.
{"formula": "Mg14NiZn", "space_group": "P-6m2", "property": "plasma frequency and Fermi velocity", "method": {"name": "r²SCAN", "program": "The DFT code and BoltzTraP2 26.3.1", "known_error": "In our tests on 28 metals, its plasma frequencies missed the measured ones by 13% in the median and were mostly too high, most of all in the magnets Fe and FeSn, at 1.7 and 2.6 times the measured."}, "notes": ["BoltzTraP2 interpolated the bands from 6080 irreducible k-points. The sums over the Fermi surface are at 300 K, without spin–orbit coupling. The plasma frequency is Drude's, unscreened. All electrons are taken to have one mean free path λ, which isn't calculated. Correlations that make electrons heavier are left out."], "structure": {"cell": {"a": 6.213, "c": 9.809}, "sites": [["Mg", "2g", 0, 0, 0.2526], ["Mg", "3j", 0.8347, 0.1653, 0], ["Mg", "3k", 0.8327, 0.1673, 0.5], ["Mg", "6n", 0.4931, 0.5069, 0.2437], ["Ni", "1c", "1/3", "2/3", 0], ["Zn", "1d", "1/3", "2/3", 0.5]], "relaxed_in": "r²SCAN", "starting_structure": "a calculated one from the Alexandria database"}, "values": {"plasma_frequency_eV": 5.28, "rms_fermi_velocity_1e5_m_per_s": 8.13, "resistivity_times_mean_free_path_1e-16_ohm_m2": 15.1, "lowest_plasma_frequency_eV": 5.28, "highest_plasma_frequency_eV": 5.29, "resistivity_times_mean_free_path_along_best_axis_1e-16_ohm_m2": 15.1, "resistivity_times_mean_free_path_along_worst_axis_1e-16_ohm_m2": 15.1}, "ground_state": {"method": "r²SCAN", "program": "dft", "energy_above_hull_meV_per_atom": 74, "magnetic_order": "none"}, "notes_on_the_results": {"notes": ["The plasma frequency is 5.28 eV in the ab plane and 5.29 along c, with a root mean square of 5.28. On their own k-mesh, these sums have 0.33 states per eV and atom at the Fermi level."]}, "run_times": {"this_property": ["r²SCAN single point with band energies, 18 runs (16 atoms, 196 k-points): from 12 s (bands at 30 k-points) to 2.6 min (bands at 1,216 k-points) on 16 vCPUs, summing to 24 min.", "BoltzTraP2, band interpolation and Boltzmann transport, 6 runs (16 atoms, 13 bands): from 6 s (30 irreducible k-points) to 52 s (2,366 irreducible k-points) on 4 vCPUs (AMD EPYC), summing to 1.8 min.", "BoltzTraP2, band interpolation and Boltzmann transport (16 atoms, 13 bands, 6,080 irreducible k-points): 4.1 min on 32 vCPUs (Intel Xeon).", "Together these used 8.6 vCPU-hours."]}}